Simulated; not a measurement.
{"formula": "Ni3Zn", "space_group": "Pm-3m", "property": "plasma frequency and Fermi velocity", "method": {"name": "r²SCAN", "program": "The DFT code and BoltzTraP2 26.3.1", "known_error": "In our tests on 28 metals, its plasma frequencies missed the measured ones by 13% in the median and were mostly too high, most of all in the magnets Fe and FeSn, at 1.7 and 2.6 times the measured."}, "notes": ["BoltzTraP2 interpolated the bands from 168 irreducible k-points. The sums over the Fermi surface are at 300 K, without spin–orbit coupling. The plasma frequency is Drude's, unscreened. All electrons are taken to have one mean free path λ, which isn't calculated. Correlations that make electrons heavier are left out.", "These are the figures of the magnetic order that is given, and can change much with that order.", "The remaining notes are on the crystal's structure and ground state.", "r²SCAN can give a metal moments that are too large, or that the real one lacks, and can choose the wrong order."], "values": {"plasma_frequency_eV": 5.6, "rms_fermi_velocity_1e5_m_per_s": 4.6, "resistivity_times_mean_free_path_1e-16_ohm_m2": 8.48, "spin_polarisation_of_current_percent": 20}, "structure": {"cell": {"a": 3.532}, "sites": [["Ni", "3c", 0, 0.5, 0.5], ["Zn", "1a", 0, 0, 0]], "relaxed_in": "r²SCAN", "starting_structure": "a calculated one from the Open Quantum Materials Database"}, "ground_state": {"method": "r²SCAN", "program": "dft", "energy_above_hull_meV_per_atom": 22, "magnetic_order": "ferromagnetic"}, "notes_on_the_results": {"notes": ["The mean plasma frequency is 4.34 eV for the majority spin and 3.54 eV for the minority spin, which add in squares. In these sums the two spins have 0.13 and 0.49 states per eV and atom, with root-mean-square velocities of 7.73 and 3.28 × 10⁵ m/s. With one relaxation time, the current's spin polarisation is 20%, in favour of the majority spin."]}, "run_times": {"this_property": ["r²SCAN single point with band energies, 3 runs (4 atoms, 4,394 k-points, spin-polarised): from 24 s (bands at 84 k-points) to 49 s (bands at 320 k-points) on 4 vCPUs (Intel Xeon), summing to 1.7 min.", "BoltzTraP2, band interpolation and Boltzmann transport, 2 runs (4 atoms): 26 s (13 bands, 84 irreducible k-points) and 26 s (15 bands, 168 irreducible k-points) on 4 vCPUs (AMD EPYC).", "Together these used 10 vCPU-minutes."]}}